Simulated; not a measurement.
{"formula": "ZnScInO4", "space_group": "Imma", "property": "Bader charges", "method": {"name": "r²SCAN, with Bader's analysis of the density", "program": "our DFT code", "known_error": "In our tests on over 100 crystals, our DFT code's and VASP's mean charges of an element differed by 0.01 e in the median, and by about 0.3 e at most, in perchlorates, where our DFT code's match a calculation with all the electrons."}, "notes": ["A Bader charge is not an oxidation state: in a salt it's usually smaller, and in an alloy it also counts how the atoms share the space.", "Our own script averages the atoms' charges, and gives any maximum of the density on a bond between two like atoms of a non-metal or metalloid to those atoms.", "The remaining notes are on the crystal's structure and ground state.", "The gap in r²SCAN is typically 20 to 30% too narrow, by our tests."], "values": {"mean_charges_e": {"Zn": 1.34, "Sc": 2.09, "In": 1.91, "O": -1.34}, "mean_basin_volumes_Å3": {"Zn": 11.5, "Sc": 8.2, "In": 11.3, "O": 13.7}}, "structure": {"cell": {"a": 6.23, "b": 6.253, "c": 8.833}, "sites": [["Zn", "4e", 0, 0.25, 0.6262], ["Sc", "4c", 0.25, 0.25, 0.25], ["In", "4a", 0, 0, 0], ["O", "8h", 0, 0.0201, 0.2472], ["O", "8i", 0.2401, 0.25, 0.0095]], "relaxed_in": "r²SCAN", "starting_structure": "a calculated one from the Alexandria database"}, "ground_state": {"method": "r²SCAN", "program": "our DFT code", "energy_above_hull_meV_per_atom": 57, "magnetic_order": "none"}, "run_times": {"this_property": ["Our DFT code, r²SCAN single point with Bader charges (14 atoms, 6×6×6 k-mesh): 21 s on 4 vCPUs (AMD EPYC)."]}}